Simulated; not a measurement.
{"formula": "Ag3CuSb3Se8", "space_group": "R-3m", "property": "magnetic ground state among collinear orders", "method": {"name": "r²SCAN", "program": "dft", "known_error": "On metals with no moment on V to Ni or in an f shell in our tests, it told rightly whether a magnet has a net moment or is an antiferromagnet in 4 of 7, gave moments to 7 of 18 that have no magnetic order, and made weak magnets' moments several times too large. Its competing phases and elements may have used any of our builds. Put on one zero, their energies agreed within 0.13 meV per atom in nine of ten, but about one magnetic run in fifty ended in another state."}, "notes": ["The moments are spins alone, and a site's is that within a sphere whose radius is about 0.4 of its atom's shortest bond.", "A label such as Se2 counts that element's sites, in the structure's order.", "The values with spin–orbit coupling rest on a further run, with no atom moved and the spins started along c. All the others leave it out.", "r²SCAN can give a metal moments that are too large, or that the real one lacks, and can choose the wrong order."], "caution": "Some of these results are doubtful; see the notes after them.", "values": {"magnetic_order": "ferromagnetic", "kind_of_order_is_decided_in_this_method": true, "net_moment_μB_per_formula_unit": 1.27, "magnetisation_T": 0.042, "site_moments_μB": {"Cu": 0.4, "Se2": 0.1}, "spin_polarisation_at_fermi_level_percent": -25, "with_spin_orbit": {"sizes_of_spin_moments_μB": {"Cu": 0.38}, "net_spin_moment_μB_per_formula_unit": 1.17}, "without_it_on_the_same_k_points": {"sizes_of_spin_moments_μB": {"Cu": 0.38}, "net_spin_moment_μB_per_formula_unit": 1.18}, "list_of_orders": [{"order": "parallel spins", "energy_meV_per_magnetic_atom": 0}, {"order": "spins opposed in 1/3 of the Cu–Cu pairs at 7.90 Å and 1/6 at 7.99 Å", "energy_meV_per_magnetic_atom": 9.1}, {"order": "spins opposed in 2/3 of the Cu–Cu pairs at 7.90 Å and 1/3 at 7.99 Å", "energy_meV_per_magnetic_atom": 17.5}, {"order": "spins opposed in 2/3 of the Cu–Cu pairs at 7.90 Å and 2/3 at 7.99 Å", "energy_meV_per_magnetic_atom": 20}]}, "structure": {"cell": {"a": 7.9, "c": 19.666}, "sites": [["Ag", "9d", 0.5, 0, 0.5], ["Cu", "3a", 0, 0, 0], ["Sb", "9e", 0.5, 0, 0], ["Se", "6c", 0, 0, 0.2481], ["Se", "18h", 0.1542, 0.8458, 0.079]], "relaxed_in": "r²SCAN", "starting_structure": "a calculated one from the Alexandria database"}, "ground_state": {"method": "r²SCAN", "program": "dft", "energy_above_hull_meV_per_atom": 66}, "notes_on_the_results": {"notes": ["By their coarse meshes of k-points, the list's energies can be several meV off.", "The polarisation is averaged over about 0.1 eV, and is negative since it favours the minority spin.", "This is the lowest state found from eight collinear starts. The list's distances and energies, per Cu, are from rougher runs with fewer k-points, on the structure relaxed from parallel spins. With the full k-points, the best other state of short period (spins opposed in 2/3 of the pairs at 7.90 Å and 1/3 at 7.99 Å) lies 12.4 meV per Cu higher. An order that turns over less often, as with two layers up and two down, or unevenly, as with one spin in four, lies closer to parallel spins, at +11.0 meV per Cu with the full k-points, but isn't counted as the best other state. The list leaves out further states, from +22 up."]}}